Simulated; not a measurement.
{"formula": "TaNiIr2", "space_group": "P4/mmm", "property": "relaxed structure and formation energy", "method": {"name": "r²SCAN", "program": "dft", "known_error": "On magnetic metals in our tests, it missed measured formation enthalpies by 0.08 eV per atom and volumes by 2% on average. Its competing phases and elements may have used any of our builds. Put on one zero, their energies agreed within 0.13 meV per atom in nine of ten, but about one magnetic run in fifty ended in another state."}, "notes": ["A learned potential took the relaxation's first steps, and DFT finished it. No distortion of lower symmetry was looked for, except any that an order of spins or orbitals brings, so the crystal may be unstable against one.", "The values with spin–orbit coupling rest on a further run, with no atom moved and the spins started along c. All the others leave it out.", "The hull is built from a list of measured and predicted phases of these elements, in the same method. Most of those were relaxed by a learned potential and then loosely by DFT, which in a few left the potential's cell as it was.", "In our tests the cohesive energies of 22 transition metals missed by 0.4 eV per atom on average, and a compound carries its elements' errors in proportion.", "The states at the Fermi level are averaged over about 0.1 eV.", "The formation energy is relative to bcc Ta, ferromagnetic fcc Ni and fcc Ir.", "Our list of phases has no other structure of this formula, so none was compared.", "r²SCAN can give a metal moments that are too large, or that the real one lacks, and can choose the wrong order."], "structure": {"cell": {"a": 3.893, "c": 3.709}, "sites": [["Ta", "1a", 0, 0, 0], ["Ni", "1c", 0.5, 0.5, 0], ["Ir", "2e", 0, 0.5, 0.5]], "relaxed_in": "r²SCAN", "before_relaxation": {"source": "a calculated one from the Alexandria database", "space_group": "P4/mmm", "cell": {"a": 3.919, "c": 3.747}, "sites": [["Ta", "1a", 0, 0, 0], ["Ni", "1c", 0.5, 0.5, 0], ["Ir", "2e", 0, 0.5, 0.5]]}}, "values": {"formation_energy_eV_per_atom": -0.586, "energy_above_hull_meV_per_atom": 38, "cohesive_energy_eV_per_atom": 7.3, "band_gap_eV": 0.0, "states_at_fermi_level_per_eV_per_atom": 0.34, "unenhanced_sommerfeld_coefficient_mJ_per_K2_per_mol_of_atoms": 0.8, "density_g_per_cm3": 18.44, "volume_Å3_per_atom": 14.05, "magnetic_order": "ferromagnetic", "kind_of_order_is_decided_in_this_method": true, "net_moment_μB_per_formula_unit": 0.7, "formation_energy_with_spin_orbit_eV_per_atom": -0.589, "band_gap_with_spin_orbit_eV": 0.0, "states_at_fermi_level_with_spin_orbit_per_eV_per_atom": 0.36, "dimensions_of_bonding": 3, "is_polar": false, "nearest_neighbours_Å": {"Ni–Ir": 2.69, "Ta–Ir": 2.69}, "neighbours": {"Ta": "8 Ir at 2.69 Å and 4 Ni at 2.75 Å [cuboctahedron]", "Ni": "8 Ir at 2.69 Å and 4 Ta at 2.75 Å [cuboctahedron]", "Ir": "4 Ta at 2.69 Å, 4 Ni at 2.69 Å and 4 Ir at 2.75 Å [cuboctahedron]"}, "shortest_distances_of_other_pairs_Å": {"Ta–Ta": 3.71, "Ni–Ni": 3.71}, "lowest_mixture_of_other_formulas": [{"formula": "TaIr3", "space_group": "Pm-3m", "share_of_atoms": 0.5, "formation_energy_eV_per_atom": -0.751, "structure_is_from": "the Materials Project"}, {"formula": "TaNi2Ir", "space_group": "Cmcm", "share_of_atoms": 0.5, "formation_energy_eV_per_atom": -0.496, "structure_is_from": "OQMD"}], "energy_above_that_mixture_meV_per_atom": 38}, "run_times": {"relaxation_and_ground_state": ["The learned potential PET-OMat, first guess at the structure, which DFT may not use (4 atoms): 9 s on 4 vCPUs (AMD EPYC).", "r²SCAN single point, 6 runs (4 atoms): from 6 s (150 k-points, spin-polarised) to 12 s (768 k-points, spin-polarised, light settings) on 4 vCPUs (AMD EPYC), summing to 53 s.", "r²SCAN relaxation (4 atoms, 640 k-points, spin-polarised, 5 steps): 17 s on 4 vCPUs (AMD EPYC).", "r²SCAN relaxation, 2 runs (4 atoms, 3,718 k-points): 13 s (6 steps) and 15 s (spin-polarised, 4 steps) on 16 vCPUs (AMD EPYC).", "r²SCAN single point, 5 runs (8 atoms, 384 k-points, spin-polarised, light settings): 48 s to 1.7 min each on 4 vCPUs (AMD EPYC), summing to 6.5 min.", "r²SCAN single point, 2 runs (spin-polarised, light settings): 27 s (8 atoms, 384 k-points) and 49 s (16 atoms, 256 k-points) on 16 vCPUs (AMD EPYC).", "r²SCAN single point with band energies (4 atoms, 3,718 k-points, bands at 322 k-points, spin-polarised): 11 s on 16 vCPUs (AMD EPYC).", "r²SCAN single point with density of states (4 atoms, 2,662 k-points, spin-polarised): 26 s on 4 vCPUs (AMD EPYC).", "r²SCAN+SOC single point with density of states (4 atoms, 2,662 k-points): 21 s on 16 vCPUs (AMD EPYC).", "Together these used 69 vCPU-minutes."]}}